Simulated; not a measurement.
{"formula": "Sr4Bi2O", "space_group": "I4/mmm", "property": "surface energy and band edges", "of": {"face": "(1 0 3)", "termination": "half a plane of Sr, with Bi at 1.58 Å beneath it as cut"}, "method": {"name": "r²SCAN+rVV10 on a slab, with HSE06 for the band edges that are marked so", "program": "dft", "known_error": "In our tests on ten faces, ionisation energies were on average 0.4 eV off in HSE06 and 0.8 in r²SCAN, and up to 1.1 and 1.7 too low (MgO), and seven faces' affinities 0.3 and 0.4 eV off on average, and up to 0.9 and 1.2; the surface energy is untested."}, "notes": ["The band edges are the crystal's own, and leave out the face's states in the gap.", "The cut leaves half of one plane on each side, and a face that ends in a whole plane can have very different values.", "The cut breaks 13.9 Sr–Bi (3.48 to 3.57 Å) and 5.2 Sr–O (2.50 to 2.91 Å) bonds per nm², for the two new faces together.", "The slab is bare and stoichiometric. A learned potential (PET-OMat) chose its cut and starting positions, from which r²SCAN+rVV10 relaxed it, with its middle held. A reconstruction may have been missed.", "The remaining notes are on the crystal's structure and ground state.", "Without spin–orbit coupling, the gap in r²SCAN+rVV10 of a compound of Pb, Bi or Po can be far wider than the real one, as it is in PbTe and Bi₂Te₃.", "With spin–orbit coupling a gap in r²SCAN+rVV10 is usually too narrow, so it needn't be nearer the real one than the gap without."], "values": {"surface_energy_J_per_m2": 0.81, "ionisation_energy_eV": 2.17, "electron_affinity_eV": 0.95, "ionisation_energy_hse06_eV": 2.19, "electron_affinity_hse06_eV": 0.78, "gap_at_face_eV": 0.63, "empty_surface_states_below_conduction_bottom_eV": 0.59, "tensile_surface_stress_averaged_over_directions_N_per_m": -0.2, "outer_atoms_move_out_from_slab_middle_A": {"Sr": {"least": -0.56, "greatest": -0.18}}}, "structure": {"cell": {"a": 5, "c": 17.445}, "sites": [["Sr", "4c", 0, 0.5, 0], ["Sr", "4e", 0, 0, 0.1668], ["Bi", "4e", 0, 0, 0.361], ["O", "2a", 0, 0, 0]], "relaxed_in": "r²SCAN+rVV10", "starting_structure": "a calculated one from the Open Quantum Materials Database", "slab": {"atoms": 84, "thickness_A": 22.7, "surface_cell": {"a": 10.0, "b": 11.77, "gamma": 102.3}}}, "ground_state": {"method": "r²SCAN+rVV10", "program": "dft", "energy_above_hull_meV_per_atom": 0, "magnetic_order": "none"}, "notes_on_the_results": {"notes": ["The values leave out spin–orbit coupling, which takes the crystal's gap from 1.22 to 0.71 eV, and can move both band edges."]}, "run_times": {"this_property": ["The learned potential PET-OMat, first guess at the structure, which DFT may not use (7 atoms): 14 s on 4 vCPUs (AMD EPYC).", "The learned potential PET-OMat, screening and relaxations of candidate slabs, 3 runs (at most 128 atoms): from 59 s (1 face) to 4.4 min (14 faces) on 16 vCPUs (AMD EPYC), summing to 6.6 min.", "r²SCAN+rVV10 relaxation in a fixed cell, 8 runs (cell with vacuum): from 13 s (21 atoms, 16 k-points, 4 steps) to 2.2 min (84 atoms, 6 k-points, 6 steps) on 16 vCPUs (AMD EPYC), summing to 8.3 min.", "r²SCAN+rVV10 single point, 9 runs: from 8 s (7 atoms, 75 k-points) to 79 s (21 atoms, 36 k-points, cell with vacuum) on 4 vCPUs, summing to 5.0 min.", "r²SCAN+rVV10 single point, 10 runs: from 10 s (14 atoms, 81 k-points) to 79 s (70 atoms, 12 k-points, cell with vacuum) on 16 vCPUs (AMD EPYC), summing to 7.2 min.", "r²SCAN+rVV10 single point with band energies, 4 runs (cell with vacuum): from 18 s (21 atoms, 36 k-points, bands at 17 k-points) to 5.2 min (84 atoms, 9 k-points, bands at 14 k-points) on 16 vCPUs (AMD EPYC), summing to 9.4 min.", "r²SCAN+rVV10 single point with band energies, 2 runs (7 atoms, bands at 1 k-point): 7 s (75 k-points) and 8 s (64 k-points) on 4 vCPUs (AMD EPYC).", "HSE06 single point (7 atoms, 64 k-points): 12 s on 16 vCPUs (AMD EPYC).", "HSE06 single point, 3 runs (cell with vacuum): from 3.3 min (14 atoms, 16 k-points) to 1.8 h (42 atoms, 4 k-points) on 16 vCPUs (AMD EPYC), summing to 2.1 h.", "HSE06 single point (56 atoms, 4 k-points, cell with vacuum): 1.8 h on 32 vCPUs (AMD EPYC).", "Together these used 98 vCPU-hours.", "These runs were for 4 cuts of its faces together."]}}